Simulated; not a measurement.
{"formula": "Li6CuCl8", "space_group": "I4/mmm", "property": "refractive index and optical absorption", "method": {"name": "r²SCAN by independent particles, moved to HSE06's gap, without excitons, local fields, phonons or spin–orbit coupling", "program": "dft", "known_error": "We have no test on magnets, and in our tests on 54 other crystals with direct gaps over 1.2 eV, it missed the refractive index measured below the gap by 3% on average."}, "notes": ["The onsets share the error of HSE06's gap. In our tests on 44 magnetic insulators of 3d metals, HSE06 missed the measured gap, mostly an edge of absorption, by 0.7 eV on average, and was usually too wide.", "The remaining notes are on the crystal's structure and ground state.", "r²SCAN can choose the wrong magnetic order, or give one to a crystal that really has none."], "caution": "Some of these results are doubtful; see the notes after them.", "values": {"refractive_index_at_long_wavelengths": 1.74, "electronic_permittivity": 3.01, "refractive_index_at_589_nm": 1.78, "refractive_index_at_589_nm_by_polarisation": {"across c": 1.76, "along c": 1.82}, "birefringence_at_long_wavelengths": 0.045, "birefringence_at_589_nm": 0.057, "abbe_number": null, "onset_of_direct_absorption_at_1_per_μm_eV": 2.9, "onset_above_band_gap_eV": 0.56, "onset_of_direct_absorption_at_10_per_μm_eV": 3.39, "direct_absorption_at_589_nm_per_μm": 0, "efficiency_of_an_ideal_solar_cell_0.5_μm_thick_by_direct_absorption_percent": 5.3}, "structure": {"cell": {"a": 7.29, "c": 10.016}, "sites": [["Li", "4c", 0, 0.5, 0], ["Li", "8f", 0.25, 0.25, 0.25], ["Cu", "2a", 0, 0, 0], ["Cl", "4d", 0, 0.5, 0.25], ["Cl", "4e", 0, 0, 0.2288], ["Cl", "8h", 0.2447, 0.2447, 0]], "relaxed_in": "r²SCAN", "starting_structure": "a calculated one from the Alexandria database"}, "ground_state": {"method": "r²SCAN", "program": "dft", "energy_above_hull_meV_per_atom": 15, "magnetic_order": "antiferromagnetic"}, "notes_on_the_results": {"notes": ["Every transition is moved up by 1.93 eV, which makes the least direct gap 2.34 eV, as in HSE06. That is also its band gap.", "The transition across r²SCAN's least direct gap is forbidden or nearly so: its Kane energy 2|p|²/m is under 0.01 eV. No transition at that point up to 3.0 eV higher has a mean Kane energy of 1 eV.", "Direct absorption that is under 1 per μm, but can still matter in a thick piece, begins at the least direct gap of 2.34 eV.", "Some polarisation reaches 1 per μm at 2.87 eV, and at 2.96 eV all of them do, a spread of 0.09 eV. By axis, it is first reached at 2.87 eV across c and 2.96 eV along c.", "Up to 9 eV, the mean ε₂, smoothed by 0.1 eV, has 5 peaks, of which the lowest in energy and the most prominent are 0.73 at 3.4 eV, 0.83 at 3.9 eV, 0.76 at 4.7 eV and 0.59 at 6.3 eV.", "The mean index rises by 0.0445 from 656 to 486 nm, for an Abbe number of 17.5, which doesn't count, since the crystal absorbs at or near those wavelengths.", "Sunlight (AM1.5G) offers 8.3 mA/cm² above the band gap of 2.34 eV, of which a film 500 nm thick on a mirror, with no reflection at its front, absorbs 2.8. With only the radiative loss of a perfect absorber with that gap, a film's efficiency would be 5.3%. That is as uncertain as the absorption near the edge.", "The shift exceeds the gap that it corrects, so the strength of the absorption near the edge is uncertain. Where that absorption is strong, the index is uncertain too, even at long wavelengths. In a magnet one shift for all transitions is crude, and those within an ion's own shell, which colour many such crystals, are missing.", "The remaining notes are on the crystal's structure and ground state.", "The crystal's relaxation began in space group Fm-3m with 15 atoms in the primitive cell, and didn't keep that symmetry.", "Against the structure on which the magnetic orders were first compared, the lowest one's relaxation strains the crystal by up to 1.7% and shifts atoms by up to 0.11 Å.", "Without a U, the gap in r²SCAN of a compound with moments on an open d shell can be several times too narrow."]}, "run_times": {"this_property": ["HSE06 single point with band energies (30 atoms, 18 k-points, bands at 5 k-points, spin-polarised): 42 s on 16 vCPUs (AMD EPYC).", "r²SCAN single point with independent-particle optics (30 atoms, 72 k-points, 199 bands, k·p interpolation between the k-points, spin-polarised): 63 s on 16 vCPUs (Intel Xeon).", "r²SCAN single point with independent-particle optics (30 atoms, 72 k-points, 1 k-point for the optics, 36 empty bands, spin-polarised): 31 s on 16 vCPUs (AMD EPYC).", "Together these used 36 vCPU-minutes."]}}